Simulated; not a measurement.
{"formula": "Sr2CoZrO6", "space_group": "Fm-3m", "property": "orbital make-up of the electronic states", "method": {"name": "r²SCAN+U (U = 2.3 eV on Co), with Löwdin's projections of the states", "program": "our DFT code", "known_error": "In our tests on eleven compounds of Cr to Ni, VASP's U, which acts on other orbitals than our DFT code's, gave the d states 1 to 9 points more of the valence edge, in one made the lowest empty state another band's, and moved the d states' centre up by up to 0.4 eV and the anion's p down by up to 0.6 in the five where those were compared, while another choice of orbitals often changes a share by 10 to 60% of itself."}, "notes": ["Our DFT code projects the states on free atoms' orbitals, made orthogonal by Löwdin's method, and our own script averages over energy, so counts and shares are approximate.", "A shell's centre is the mean energy of the middle 80% of its filled states, over all its element's atoms, and its marks are the means around their 10% and 90% points. Its count includes its share of the bonds, so a formally empty shell has one too.", "What a shell has below the lowest energy that is counted, as in the 2s bands of N, O and F, is left out, so its count can be short.", "Energies are from the valence-band top, and states are counted down to −12 eV. A shell may have gaps between its marks, so its centre is a mean and needn't be a level. Weight in a distant band can pull a mark far out, and the centre too.", "The U lowers the filled states of the shell that it acts on and raises the empty ones, so these figures depend on its size.", "The shares of the highest filled and the lowest empty state are means over any states that are degenerate with them. Those within 0.3 eV can differ, since a flatter band nearby can outweigh that state.", "The rest of the states lies in shells that aren't named, such as most elements' outer s, or in no orbital, as between the atoms. Most metals' empty p shells aren't projected on, so their neighbours' counts and shares take in part of that weight.", "The empty d shell of Sr is projected on for the shares, and not for the counts.", "The d shell of Sr is wide enough to take in part of the neighbours' states, so its weight in the filled states can be too high.", "The remaining notes are on the crystal's structure and ground state.", "In our tests on oxides, the gap in r²SCAN with a U missed measured ones by 0.5 eV on average, and was about as often too wide as too narrow.", "r²SCAN+U can choose the wrong magnetic order, or give one to a crystal that really has none."], "caution": "The crystal's structure or ground state is in some doubt; see the notes after the results.", "values": {"filled_shells": {"Co 3d": {"electrons_per_atom": 6.8, "centre_eV": -3.76, "lower_mark_eV": -5.5, "upper_mark_eV": -0.8}, "Zr 4d": {"electrons_per_atom": 1.9, "centre_eV": -3.26, "lower_mark_eV": -5.1, "upper_mark_eV": -1.7}, "O 2p": {"electrons_per_atom": 5.1, "centre_eV": -2.23, "lower_mark_eV": -4.7, "upper_mark_eV": -0.5}}, "shares_within_0.3_eV_of_the_valence_band_top_percent": {"O 2p": 97, "Sr 4d": 1, "Co 3d": 1, "the rest": 1}, "shares_within_0.3_eV_of_the_conduction_band_bottom_percent": {"Co 3d": 79, "O 2p": 17, "Zr 4d": 2, "Sr 4d": 1, "the rest": 1}, "shares_of_the_highest_filled_state_percent": {"O 2p": 99, "the rest": 1}, "shares_of_the_lowest_empty_state_percent": {"Co 3d": 80, "O 2p": 11, "Zr 4d": 6, "Sr 4d": 2, "the rest": 1}}, "structure": {"cell": {"a": 7.863}, "sites": [["Sr", "8c", 0.25, 0.25, 0.25], ["Co", "4a", 0, 0, 0], ["Zr", "4b", 0.5, 0.5, 0.5], ["O", "24e", 0.2381, 0, 0]], "relaxed_in": "r²SCAN+U (U = 2.3 eV on Co)", "starting_structure": "a calculated one from the Alexandria database"}, "ground_state": {"method": "r²SCAN+U", "program": "our DFT code", "energy_above_hull_meV_per_atom": 33, "magnetic_order": "antiferromagnetic"}, "notes_on_the_results": {"notes": ["The remaining notes are on the crystal's structure and ground state.", "The electrons with a U may settle in several states, and this is the lowest that a search found in this cell."]}, "run_times": {"this_property": ["Our DFT code, r²SCAN+U single point with density of states, 2 runs (20 atoms, 6×6×6 k-mesh, 12×12×12 k-mesh for the density of states, spin-polarised): 5.6 to 14 min each on 16 vCPUs (Intel Xeon).", "Of these, the runs added for the analysis of the shells (methods run: r²SCAN+U) used 3.6 vCPU-hours.", "Of these, the runs added for the analysis of the band edges (methods run: r²SCAN+U) used 90 vCPU-minutes.", "A calculation may also rest on runs that weren't added for it."]}}